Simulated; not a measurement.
{"formula": "CuV2O6", "space_group": "C2/c", "property": "orbital make-up of the electronic states", "method": {"name": "r²SCAN+U (U = 3 eV on Cu and 1 eV on V), with Löwdin's projections of the states", "program": "our DFT code", "known_error": "In our tests on eleven compounds of Cr to Ni, VASP's U, which acts on other orbitals than our DFT code's, gave the d states 1 to 9 points more of the valence edge, in one made the lowest empty state another band's, and moved the d states' centre up by up to 0.4 eV and the anion's p down by up to 0.6 in the five where those were compared, while another choice of orbitals often changes a share by 10 to 60% of itself."}, "notes": ["Our DFT code projects the states on free atoms' orbitals, made orthogonal by Löwdin's method, and our own script averages over energy, so counts and shares are approximate.", "A shell's centre is the mean energy of the middle 80% of its filled states, over all its element's atoms, and its marks are the means around their 10% and 90% points. Its count includes its share of the bonds, so a formally empty shell has one too.", "What a shell has below the lowest energy that is counted, as in the 2s bands of N, O and F, is left out, so its count can be short.", "Energies are from the valence-band top, and states are counted down to −12 eV. A shell may have gaps between its marks, so its centre is a mean and needn't be a level. Weight in a distant band can pull a mark far out, and the centre too.", "The U lowers the filled states of the shell that it acts on and raises the empty ones, so these figures depend on its size.", "The shares of the highest filled and the lowest empty state are means over any states that are degenerate with them. Those within 0.3 eV can differ, since a flatter band nearby can outweigh that state.", "The rest of the states lies in shells that aren't named, such as most elements' outer s, or in no orbital, as between the atoms. Most metals' empty p shells aren't projected on, so their neighbours' counts and shares take in part of that weight.", "The remaining notes are on the crystal's structure and ground state.", "In our tests on ten oxides and oxychlorides of divalent Cu, the gap in r²SCAN with a U missed measured ones by 0.4 eV on average, and was from 1.0 too narrow to 0.4 too wide.", "r²SCAN+U can choose the wrong magnetic order, or give one to a crystal that really has none."], "caution": "The crystal's structure or ground state is in some doubt; see the notes after the results.", "structure": {"cell": {"a": 9.692, "b": 8.643, "c": 5.917, "beta": 107.51}, "sites": [["Cu", "4e", 0, 0.0791, 0.25], ["V", "8f", 0.1991, 0.4096, 0.2299], ["O", "8f", 0.1203, 0.0847, 0.6781], ["O", "8f", 0.1371, 0.4888, 0.9407], ["O", "8f", 0.1439, 0.2283, 0.225]], "relaxed_in": "r²SCAN+U (U = 3 eV on Cu and 1 eV on V)", "starting_structure": "a calculated one from the Alexandria database"}, "values": {"filled_shells": {"Cu 3d": {"electrons_per_atom": 9.1, "centre_eV": -2.98, "lower_mark_eV": -5.0, "upper_mark_eV": -0.8}, "V 3d": {"electrons_per_atom": 2.9, "centre_eV": -3.27, "lower_mark_eV": -4.6, "upper_mark_eV": -1.3}, "O 2p": {"electrons_per_atom": 4.8, "centre_eV": -2.36, "lower_mark_eV": -4.4, "upper_mark_eV": -0.5}}, "shares_within_0.3_eV_of_the_valence_band_top_percent": {"O 2p": 75, "Cu 3d": 18, "V 3d": 5, "the rest": 3}, "shares_within_0.3_eV_of_the_conduction_band_bottom_percent": {"Cu 3d": 53, "V 3d": 26, "O 2p": 15, "the rest": 6}, "shares_of_the_highest_filled_state_percent": {"O 2p": 79, "Cu 3d": 15, "V 3d": 3, "the rest": 3}, "shares_of_the_lowest_empty_state_percent": {"Cu 3d": 55, "V 3d": 28, "O 2p": 10, "the rest": 7}}, "ground_state": {"method": "r²SCAN+U", "program": "our DFT code", "energy_above_hull_meV_per_atom": 7, "magnetic_order": "antiferromagnetic", "kind_of_order_is_decided_in_this_method": false}, "notes_on_the_results": {"notes": ["The remaining notes are on the crystal's structure and ground state.", "The crystal lies 7 meV per atom above another structure of this formula, one from the Materials Project in space group P-1.", "The magnetic order is undecided, since the lowest states are too close to rank with confidence.", "The gap depends on the order: in r²SCAN+U and on the same k-points, another state, with a net moment of 1.0 μB per formula unit, has a gap that is 0.12 eV narrower.", "The electrons with a U may settle in several states, and this is the lowest that a search found in this cell."]}, "run_times": {"this_property": ["Our DFT code, r²SCAN+U single point with density of states (18 atoms, 80 k-points, 810-point k-mesh for the density of states, spin-polarised): 2.0 min on 16 vCPUs (AMD EPYC)."]}}